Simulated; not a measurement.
{"material": "amorphous Ta₅₉Al₂₈Bi₁₃ oxide", "nominal_atomic_percent": {"Al": 9.06, "Bi": 4.21, "O": 67.64, "Ta": 19.09}, "how_its_cells_were_made": "The learned potential PET-MAD-S 1.6 cooled 6 melts of about 99 atoms (starting temperature 4100 to 4500 K) at 90 to 98 K/ps, with its pressure corrected to DFT's, to 45% of their starting temperature, and then to 300 K in a few ps. VASP, in r²SCAN+rVV10 without spin, then relaxed each glass's atoms and volume at 0 K. Springs kept the hot anions from pairing. So fast a quench leaves more disorder than a real glass has, and the composition may really crystallise or unmix.", "cell": "Number 1 of 6. One cell's values scatter about the glass's.", "atoms_in_the_cell": {"Al": 9, "Bi": 4, "O": 67, "Ta": 19}, "structure": {"method": "A learned potential's quench, last relaxed in r²SCAN+rVV10 by our DFT code.", "cubic_cell_side_angstrom": 11.49, "positions_angstrom": {"Al": [[9.57, 5.82, 1.59], [6.06, 2.37, 10.04], [1.83, 1.95, 1.37], [7.2, 9.01, 11.05], [4.11, 3.66, 0.36], [5.2, 5.22, 2.9], [8.35, 4.77, 10.41], [5.45, 3.79, 5.13], [7.01, 3.52, 0.92]], "Bi": [[10.46, 4.5, 8.1], [5.02, 0.28, 0.79], [9.07, 9.88, 5.49], [3.43, 8.33, 0.62]], "O": [[7.41, 1.25, 9.07], [6.82, 9.21, 3.48], [6.88, 0.52, 6.71], [5.06, 8.26, 7.75], [4.8, 2.04, 5.03], [9.6, 2.98, 4.24], [4.12, 4.13, 3.83], [11.05, 4.84, 1.46], [3.45, 2.51, 7.82], [2.39, 0.81, 4.25], [1.05, 0.38, 1.38], [2.34, 10.15, 5.78], [2.69, 5.12, 8.73], [11.06, 10.01, 5.86], [6.21, 1.94, 0.35], [6.96, 10.49, 0.71], [6.65, 9.88, 9.46], [1.64, 2.94, 2.82], [0.36, 4.99, 10.3], [9.02, 5.21, 6.02], [9.26, 2.81, 7.52], [7.84, 0.56, 4.12], [2.99, 10.07, 10.94], [8.03, 8.28, 1.08], [8.62, 5.69, 8.93], [4.95, 6.96, 2.8], [8.35, 4.9, 0.7], [5.15, 10.34, 5.1], [7.1, 3.09, 5.62], [4.73, 4.58, 6.51], [9.07, 5.77, 3.24], [3.5, 7.24, 10.1], [4.51, 3.38, 10.17], [4.08, 8.07, 5.24], [2.55, 9.05, 8.07], [0.51, 2.98, 8.41], [1.19, 7.5, 11.01], [7.71, 2.81, 2.43], [1.07, 2.67, 11.47], [1.92, 0.47, 8.72], [6.49, 4.93, 4.1], [7.18, 7.46, 9.92], [5.4, 8.41, 11.25], [10.07, 6.95, 0.34], [1.92, 3.12, 5.77], [6.11, 3.14, 8.22], [9.05, 8.99, 10.19], [10.86, 0.54, 3.73], [9.75, 3.68, 10.12], [10.89, 9.49, 0.88], [5.45, 4.39, 1.35], [5.48, 0.53, 2.9], [5.06, 0.77, 9.83], [4.54, 10.92, 7.54], [0.88, 9.94, 3.36], [4.04, 9.57, 2.46], [0.6, 0.92, 6.33], [10.12, 2.29, 1.36], [5.4, 5.68, 8.98], [0.25, 9.84, 9.81], [9.52, 9.38, 3.44], [9.24, 11.39, 1.86], [3.55, 2.13, 1.1], [10.67, 7.41, 9.04], [2.9, 4.98, 0.28], [8.63, 8.34, 7.09], [7.04, 3.72, 10.58]], "Ta": [[10.98, 3.56, 0.15], [8.45, 4.52, 4.48], [5.96, 0.54, 4.63], [8.84, 7.64, 8.77], [2.78, 2.64, 4.24], [1.66, 1.97, 7.48], [8.09, 9.73, 2.16], [6.08, 11.36, 8.59], [2.01, 5.81, 10.38], [0.91, 11.08, 4.98], [1.96, 10.25, 9.38], [5.0, 8.64, 3.68], [7.53, 2.28, 7.33], [9.14, 1.69, 2.92], [11.24, 10.83, 2.19], [5.28, 7.45, 9.41], [10.88, 8.29, 10.88], [3.85, 9.39, 6.63], [4.3, 4.16, 8.26]]}}, "density": {"method": "The volume that VASP's r²SCAN+rVV10 gave after the learned potential's quench.", "known_error": "It was 4% from the measured density (root mean square) in 45 oxide glasses and dense films.", "g_per_cm3": 6.12}, "thermal_conductivity": {"method": "Calculated by the harmonic theory of Allen and Feldman, in r²SCAN+rVV10 without spin, by our plane-wave PAW DFT code. That relaxed the cell's atoms again at its volume, to 0.003 eV/Å, and found its force constants by perturbation theory, at 500 eV and Γ. They were interpolated to 4×4×4 wavevectors, with the long-ranged forces of the Born charges. A mode's diffusivity sums its couplings to the others by the heat flux, and we gave that sum's delta function a Gaussian's standard deviation of 1.1 meV, which is four spacings of the lower half of the modes. The modes have Bose–Einstein statistics, and the structure is frozen at every temperature. Anharmonicity, the long free paths of sound waves, any electrons' heat and a film's interfaces are left out.", "known_error": "It usually reads low, and it failed its check on films. For about 55 bulk oxide glasses at room temperature, it gave a median 0.8 of the measured value, and 0.65 to 1.1 for eight in ten. About a quarter of those were measured as diffusivities, which we multiplied by our own heat capacities. For 19 oxide and nitride films the median was 0.8 too, but that range was 0.5 to 1.6, and it predicted the changes between one laboratory's films no better than assuming none. In–Zn and In–Ga–Zn oxides read 0.45 to 0.75, and no oxide of Hf or Zr could be checked. Other temperatures are nearly unchecked, and the cold values can be much lower still, as Si₃N₄'s was at 100 K.", "at_300_k_w_per_m_k": 0.538, "along_x_y_and_z_at_300_k_w_per_m_k": [0.517, 0.513, 0.583], "by_temperature_w_per_m_k": {"100 K": 0.279, "150 K": 0.374, "200 K": 0.444, "250 K": 0.497, "300 K": 0.538, "400 K": 0.593, "500 K": 0.625, "600 K": 0.646}}, "dielectric_response": {"method": "Perturbation theory in r²SCAN+rVV10 by our DFT code, on a shifted 2×2×2 mesh, with the ions' part from the harmonic modes at Γ. One soft mode can dominate that part in a cell.", "known_error": "These weren't themselves checked against measurements. In 356 oxide cells both constants were a median 2% above those of a method in VASP, whose static constant erred by about 25% against measured oxides. That one was 1.6 to 1.8 times too high for five of nine films with much La or Zr, and only 0.4 to 0.6 of the four highest measured constants, those of Nb₂O₅, SrTa₂O₆, LaLuO₃ and a bismuth borate.", "electronic_dielectric_constant": 3.55, "static_dielectric_constant": 13.5, "mean_born_charges_e": {"Al": 3.05, "Bi": 4.21, "O": -2.22, "Ta": 5.48}}, "run_times": ["r²SCAN+rVV10 relaxation, perturbation theory with a field and Allen–Feldman sums in our DFT code (99 atoms): 563 s on 16 vCPUs (AMD EPYC)."]}